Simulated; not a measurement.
{"guest": "In", "face": "NiAl(110)", "about": "In in place of Al, from the face inwards. That bears on whether it gathers at the face of a growing film of NiAl, or is buried in it. The face was cut from the crystal with a = 2.88 Å, with Al and Ni outermost.", "method": "Plane-wave PAW DFT in VASP 6.6.1, with its usual datasets at 450 eV. rev-vdW-DF2 made the structures, from the proposals of the learned potential PET-MAD. RPBE, BEEF-vdW and r²SCAN+rVV10 are single points on those, with all lengths scaled to each one's own lattice. The face is an ideal one, in a small cell with no other defect, and energies are electronic unless they say otherwise. The slab is Al36Ni36, 10.3 Å thick with its lowest 24 atoms held, in a cell of 0.70 nm² by 23.7 Å. Its k-mesh is 3×3 for structures and 4×4 shifted for energies, which are extrapolated from a Gaussian smearing of 0.2 eV, and have a dipole correction. The slab's runs have no spin, and each state was tested for a magnet from one start in rev-vdW-DF2. Against rev-vdW-DF2's, lengths are +1.3% in RPBE, +0.7% in BEEF-vdW, -0.7% in r²SCAN+rVV10. The guest is counted from InH3 less 3/2 H2, in the gas, and the atom that it replaces from solid Al, which needn't be in equilibrium with this compound.", "search": "One Al atom was replaced in each of 3 of its planes. At each site, PET-MAD relaxed 32 starts up to 1.5 Å off the site, and DFT the lowest one or two that stayed within 2.4 Å of it and left the other atoms on theirs. Any structure in which whole planes of the film had slid was set aside, even if lower, since these values are for the unfaulted film. The guest may be lower between the atoms, on top of the face, or where a neighbour has filled the site, none of which is sought here, and nor is any barrier.", "known_errors": ["Our check against measurements, mostly quoted ones, had only lone atoms in pure metals, with no halogen and only two on a lattice site. It added the interstitials' zero-point energies. For the deepest H's energy against the enthalpy of solution in the bulk, in 14 cases (H), rev-vdW-DF2 was off by a mean 0.11 eV (24% of their mean size), and by 21% in the changes between them, which met our mark. The first figure is 42% in RPBE, 52% in BEEF-vdW and 23% in r²SCAN+rVV10. For the face's state against the deepest, beside the enthalpy of segregation, in 15 cases (C, S, Si and H), rev-vdW-DF2 was off by a mean 0.29 eV (23% of their mean size), and by 56% in the changes between them, which missed our mark. The first figure is 25% in RPBE, 25% in BEEF-vdW and 30% in r²SCAN+rVV10. Those on a lattice site were off by 0.70 eV (50%) and 0.75 eV (79%), against measurements that we had marked beforehand as weak.", "In random samples, the differences between a case's states and tops moved by a mean 0.01 eV (1% of their mean size) and at most 0.10 eV, in 174 cases, with two more k-points each way in rev-vdW-DF2. Lone atoms' formation energies then moved by a mean 0.01 eV (1% of their mean size) and at most 0.14 eV, in 171 cases. The Bader charges' grid wasn't tested.", "Our DFT code, a second code with its own datasets, differed on the energies between states and tops by a mean 0.02 eV (1% of their mean size) and at most 0.14 eV, in 122 cases, and in r²SCAN+rVV10 by a mean 0.02 eV (1% of their mean size) and at most 0.15 eV, in 122 cases. It didn't repeat the formation energies.", "On lattice sites, a larger slab moved those differences in rev-vdW-DF2 by a mean 0.11 eV (13% of their mean size) and at most 0.53 eV, in 18 cases, and the formation energies by a mean 0.09 eV (5% of their mean size) and at most 0.59 eV, in 20 cases.", "Between the atoms, a larger slab moved those differences in rev-vdW-DF2 by a mean 0.08 eV (4% of their mean size) and at most 0.37 eV, in 9 cases, and the formation energies by a mean 0.05 eV (4% of their mean size) and at most 0.20 eV, in 9 cases.", "With three times the starts, on the same potential, 1 of 119 states and 1 of 15 tops were new or over 0.05 eV lower."], "sites": [{"site_under_the_outermost_atoms_Å": 0.0, "the_guest_lies": "in the site", "formation_energy_eV": {"rev-vdW-DF2": -1.81, "RPBE": -1.43, "BEEF-vdW": -1.73, "r²SCAN+rVV10": -1.78, "range": "0.38 eV, 23% of their mean size", "signs": "agree"}, "energy_over_that_at_4.2_Å_eV": {"rev-vdW-DF2": -1.23, "RPBE": -1.3, "BEEF-vdW": -1.35, "r²SCAN+rVV10": -1.29, "range": "0.12 eV, 9% of their mean size", "signs": "agree"}, "in_rev-vdW-DF2": {"move_off_the_site_Å": 0.45, "height_over_the_clean_face's_outermost_atoms_Å": 0.45, "nearest_neighbours_Å": {"Ni": [2.63, 2.63, 2.64, 2.64, 2.98, 2.98], "Al": [2.95, 2.95]}, "bader_charge_e": 0.24, "largest_move_of_a_film_atom_Å": 0.07, "it_and_its_neighbours_Å": "In 0.00 0.00 0.45; Ni 1.46 2.09 -0.19; Ni -1.46 -2.10 -0.19; Ni -2.45 0.71 -0.19; Ni 2.45 -0.72 -0.19; Al -0.97 2.74 -0.02; Al 0.97 -2.74 -0.02; Ni -0.48 1.36 -2.15; Ni 0.48 -1.36 -2.15"}}, {"site_under_the_outermost_atoms_Å": 2.1, "the_guest_lies": "in the site", "formation_energy_eV": {"rev-vdW-DF2": -0.5, "RPBE": -0.06, "BEEF-vdW": -0.33, "r²SCAN+rVV10": -0.38, "range": "0.44 eV, 139% of their mean size", "signs": "agree"}, "energy_over_that_at_4.2_Å_eV": {"rev-vdW-DF2": 0.08, "RPBE": 0.06, "BEEF-vdW": 0.06, "r²SCAN+rVV10": 0.11, "range": "0.05 eV, of values near zero", "signs": "agree"}, "in_rev-vdW-DF2": {"move_off_the_site_Å": 0.04, "height_over_the_clean_face's_outermost_atoms_Å": -2.08, "nearest_neighbours_Å": {"Ni": [2.54, 2.54, 2.58, 2.58, 2.59, 2.59, 2.61, 2.61], "Al": [2.91, 2.91, 2.92, 2.92, 2.97, 2.97]}, "bader_charge_e": 0.2, "largest_move_of_a_film_atom_Å": 0.17, "it_and_its_neighbours_Å": "In 0.00 0.00 -2.08; Ni -0.52 1.46 -0.07; Ni 0.52 -1.46 -0.07; Ni -1.47 -2.13 -2.12; Ni 1.47 2.13 -2.12; Ni -2.49 0.73 -2.12; Ni 2.49 -0.73 -2.12; Ni -0.50 1.42 -4.22; Ni 0.50 -1.42 -4.22; Al -0.97 2.74 -2.09; Al 0.97 -2.74 -2.09; Al -1.93 -0.68 -4.16; Al 1.93 0.68 -4.16; Al 1.93 0.68 0.07; Al -1.93 -0.68 0.07"}}, {"site_under_the_outermost_atoms_Å": 4.2, "the_guest_lies": "in the site", "formation_energy_eV": {"rev-vdW-DF2": -0.58, "RPBE": -0.13, "BEEF-vdW": -0.39, "r²SCAN+rVV10": -0.48, "range": "0.45 eV, 114% of their mean size", "signs": "agree"}, "in_rev-vdW-DF2": {"move_off_the_site_Å": 0.03, "height_over_the_clean_face's_outermost_atoms_Å": -4.13, "nearest_neighbours_Å": {"Ni": [2.59, 2.59, 2.6, 2.6, 2.6, 2.6, 2.6, 2.61], "Al": [2.9, 2.9, 2.9, 2.9, 2.91, 2.91]}, "bader_charge_e": 0.15, "largest_move_of_a_film_atom_Å": 0.15, "it_and_its_neighbours_Å": "In 0.00 0.00 -4.13; Ni 1.47 2.13 -4.13; Ni -1.47 -2.13 -4.13; Ni 2.49 -0.73 -4.13; Ni -2.49 0.73 -4.13; Ni -0.51 1.43 -2.02; Ni 0.51 -1.43 -2.02; Ni -0.51 1.42 -6.26; Ni 0.50 -1.42 -6.26; Al 1.93 0.68 -2.07; Al 1.93 0.68 -6.19; Al -1.93 -0.68 -6.19; Al -1.93 -0.68 -2.07; Al -0.97 2.74 -4.14; Al 0.97 -2.74 -4.14"}}], "run_times": ["rev-vdW-DF2 single points on a crystal at several volumes in VASP, 2 runs (1 to 2 atoms): 364 to 381 s each on 16 vCPUs (AMD EPYC).", "RPBE single points on a crystal at several volumes in VASP, 2 runs (1 to 2 atoms): 19 to 28 s each on 16 vCPUs (AMD EPYC).", "BEEF-vdW single points on a crystal at several volumes in VASP, 2 runs (1 to 2 atoms): 347 to 385 s each on 16 vCPUs (AMD EPYC).", "r²SCAN+rVV10 single points on a crystal at several volumes in VASP, 2 runs (1 to 2 atoms): 86 to 100 s each on 16 vCPUs (AMD EPYC).", "a search with the learned potential PET-MAD, 4 runs (72 atoms): 52 to 70 s each on 16 vCPUs (AMD EPYC).", "rev-vdW-DF2 relaxation of a slab in VASP, with the learned potential PET-MAD choosing the steps, 5 runs (72 atoms): 680 to 826 s each on 16 vCPUs (AMD EPYC, Intel Xeon).", "rev-vdW-DF2 single point on a slab in VASP, with Bader's charges by critic2, 4 runs (72 atoms): 425 to 466 s each on 16 vCPUs (AMD EPYC, Intel Xeon).", "RPBE, BEEF-vdW and r²SCAN+rVV10 single points on a slab in VASP, 4 runs (72 atoms): 2,386 to 3,262 s each on 16 vCPUs (AMD EPYC).", "rev-vdW-DF2 test for spin in VASP, 4 runs (72 atoms): 1,054 to 2,586 s each on 16 vCPUs (AMD EPYC).", "rev-vdW-DF2 relaxation of a molecule, and its single points in four functionals, in VASP, 2 runs (2 to 4 atoms): 132 to 344 s each on 16 vCPUs (AMD EPYC)."]}